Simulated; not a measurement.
{"formula": "C7H5NO5Pb", "space_group": "P2_1/c", "property": "spin–orbit splittings at the band edges", "method": {"name": "r²SCAN with spin–orbit coupling", "program": "dft", "known_error": "In our tests on 11 semiconductors with no atom heavier than tellurium, r²SCAN's split-off energies were typically 5% under the measured ones (in Carrier and Wei, arXiv:cond-mat/0403409), while its gaps are usually too narrow, and its spin splittings have had only one test against measurement (Sakano et al., arXiv:1205.3005)."}, "notes": ["The bands, and so the gap, were made self-consistent with spin–orbit coupling, with no atom moved.", "The crystal has an inversion, which with time reversal keeps every level twofold, so no band's spins are split.", "Coordinates of k are in the reciprocal axes of the conventional cell.", "The remaining notes are on the crystal's structure and ground state.", "The gap in r²SCAN+rVV10 is typically 20 to 30% too narrow, by our tests."], "values": {"r²SCAN_gap_without_the_coupling_eV": 2.74, "r²SCAN_gap_with_the_coupling_eV": 2.71, "valence_top_at": "Γ", "conduction_bottom_at": "zone-boundary point k = (0.5, 0, 0)", "valence_spin_splitting_meV": 0, "valence_spin_splitting_coefficient_α_eV_Å": 0, "conduction_spin_splitting_meV": 0, "conduction_spin_splitting_coefficient_α_eV_Å": 0}, "structure": {"cell": {"a": 10.827, "b": 11.081, "c": 6.474, "beta": 90.03}, "sites": [["N", "4e", 0.2293, 0.0717, 0.154], ["H", "4e", 0.0466, 0.0194, 0.1577], ["H", "4e", 0.1154, 0.1001, 0.6074], ["H", "4e", 0.2473, 0.5948, 0.1741], ["H", "4e", 0.3419, 0.1477, 0.6082], ["H", "4e", 0.3873, 0.5529, 0.1555], ["Pb", "4e", 0.3135, 0.636, 0.7186], ["C", "4e", 0.0638, 0.2129, 0.1291], ["C", "4e", 0.0724, 0.738, 0.3687], ["C", "4e", 0.1086, 0.0957, 0.1452], ["C", "4e", 0.1482, 0.1923, 0.6179], ["C", "4e", 0.2732, 0.2181, 0.6196], ["C", "4e", 0.3102, 0.1624, 0.1401], ["C", "4e", 0.4454, 0.1316, 0.1548], ["O", "4e", 0.1025, 0.6522, 0.8592], ["O", "4e", 0.1473, 0.6507, 0.3747], ["O", "4e", 0.3101, 0.566, 0.0773], ["O", "4e", 0.4734, 0.029, 0.2288], ["O", "4e", 0.4789, 0.7092, 0.4053]], "relaxed_in": "r²SCAN+rVV10", "starting_structure": "a measured one from the Crystallography Open Database"}, "ground_state": {"method": "r²SCAN+rVV10", "program": "dft", "energy_above_hull_meV_per_atom": 155, "magnetic_order": "none"}, "notes_on_the_results": {"notes": ["Without the coupling, neither edge is a threefold level that lies clear of the other bands, so no split-off energy is given."]}, "run_times": {"this_property": ["r²SCAN single point, 2 runs (76 atoms): 14 s (12 k-points) and 19 s (54 k-points) on 16 vCPUs (AMD EPYC).", "r²SCAN single point with band energies, 3 runs (76 atoms, 12 k-points): from 14 s (bands at 15 k-points) to 29 s (bands at 60 k-points) on 16 vCPUs (AMD EPYC), summing to 70 s.", "r²SCAN+SOC single point with band energies (76 atoms, 12 k-points, with a search for the band edges over many further k-points): 46 s on 16 vCPUs (AMD EPYC).", "Together these used 40 vCPU-minutes."]}}